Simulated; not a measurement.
{"formula": "CrTeSe", "space_group": "C2/m", "property": "magnetocrystalline anisotropy and orbital moments", "method": {"name": "r²SCAN with spin–orbit coupling, in the projected form, by second variation, summed by tetrahedra, without the spins' canting", "program": "dft", "known_error": "On 20 ferromagnetic metals in our tests, given their measured structures and orders, it had the measured easy direction for 16 and the anisotropy constant within a factor of two for 10, but another order can reverse its sign. r²SCAN has no unique form for spins that can tilt. On 60 random magnets with small cells, in the DFT code but with smearing, older PAW data and coarser k-meshes, the spin–orbit part in its multicollinear form, which we trust less, differed from the projected form's by a median of 21%, and had the other sign for 6."}, "notes": ["These values belong to the calculated collinear order, which may well not be the real one, and another order would have others.", "The anisotropy field is 2K/M, the magnetic hardness is √(K/μ₀M²), and the bound on the energy product is for a coercivity as large as that field.", "The anisotropy is for 0 K, and includes the dipolar energy. We haven't tested the orbital moments against measurements.", "An element's sites are numbered as they come in the structure.", "The remaining notes are on the crystal's structure and ground state.", "Without a U, r²SCAN+rVV10 can turn an insulating sulfide or selenide with moments into a metal, as r²SCAN did GaV₄S₈ in our tests, though most such metals had no gap in HSE06 either.", "r²SCAN+rVV10 can give a metal moments that are too large, or that the real one lacks, and can choose the wrong order.", "r²SCAN's large moments on Cr made several metals' volumes over 5% too large in our tests."], "values": {"anisotropy_constant_MJ_per_m3": 1.51, "anisotropy_energy_meV_per_magnetic_atom": 0.68, "easy_axis": "[0.05 0 1]", "hard_axis": "a", "direction_is_clear_of_the_k_point_error": true, "anisotropy_field_T": 9.3, "magnetic_hardness_parameter": 3.38, "bound_on_the_energy_product_kJ_per_m3": 33, "spin_magnetisation_T": 0.41, "orbital_moments_μB": {"spins along [0.05 0 1]": {"Cr1": -0.007, "Cr2": 0.013, "Te": 0.005, "Se": 0.009}, "spins along b": {"Cr1": 0.005, "Cr2": -0.001, "Te": 0.02, "Se": 0.002}}}, "structure": {"cell": {"a": 12.725, "b": 3.6, "c": 6.306, "beta": 95.46}, "sites": [["Cr", "2a", 0, 0, 0], ["Cr", "2d", 0, 0.5, 0.5], ["Te", "4i", 0.1334, 0, 0.3583], ["Se", "4i", 0.3914, 0, 0.1483]], "relaxed_in": "r²SCAN+rVV10", "starting_structure": "a calculated one from the Alexandria database"}, "ground_state": {"method": "r²SCAN+rVV10", "program": "dft", "energy_above_hull_meV_per_atom": 107, "magnetic_order": "ferromagnetic"}, "notes_on_the_results": {"notes": ["Spin–orbit coupling is added to the collinear state by second variation. In r²SCAN the spin moments within atomic spheres are Cr1 2.78, Cr2 2.75, Te −0.20, Se −0.16 μB.", "The easiest direction is [0.05 0 1]. Spins along b cost 0.68 meV per magnetic atom more, and along a, the hardest, 0.93. The barrier between the first two is K = 1.51 MJ/m³, to within about 0.18 from the k-points and how they are summed.", "In meV per magnetic atom, the energy along b less that along [0.05 0 1] is made of +0.64 from spin–orbit coupling in second variation with smearing, +0.04 from removing the smearing and +0.00 from the dipolar fields between the atoms (without a sample's shape). Half the change in each element's spin–orbit energy is Cr −0.01, Te +0.51, Se +0.09. That splits what two elements cause together equally between them, and would add up to the first part if second order were exact.", "Orbital moments are means over a site's atoms, projected on orthogonalised (Löwdin) atomic orbitals, in second variation, and positive where parallel to the atom's spin.", "The dipolar part is summed over the spin density of the run without spin–orbit coupling. It leaves out each atom's field on itself, taking an atom to be all the points that lie nearest to it.", "In its projected form, r²SCAN sees the spin density only along the direction that is being tested, so a tilt of the spins away from that direction has no exchange field. Symmetry lets the spins cant when they lie along some of these directions. The projected form leaves out the energy of that canting, which can exceed the whole anisotropy, and reverse its sign.", "The finest k-mesh has 7,290 points. The directions' energies are summed on it by tetrahedra, which have no smearing but converge more slowly with the k-mesh. The density, the spin and orbital moments and the elements' shares have a Gaussian smearing of 0.1 eV. The PAW data and the cutoff, of 528 eV, are the defaults of the DFT code.", "The remaining notes are on the crystal's structure and ground state.", "Another structure of this formula, one from Alexandria in space group P3m1, lies 32 meV per atom below the crystal."]}, "run_times": {"this_property": ["r²SCAN single point (6 atoms, 270 k-points, spin-polarised): 40 s on 4 vCPUs (Intel Xeon).", "NumPy and SciPy, dipolar sum over the spin density: 5 s on 4 vCPUs (Intel Xeon).", "r²SCAN single point with force-theorem magnetic anisotropy, continued from the converged state, 2 runs (6 atoms, 270 k-points, spin-polarised): 4.0 min (2,160-point k-mesh for the non-self-consistent bands) and 6.3 min (7,290-point k-mesh for the non-self-consistent bands) on 4 vCPUs (Intel Xeon).", "Together these used 44 vCPU-minutes."]}}